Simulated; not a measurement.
{"formula": "Ca2Zn4InGa3", "space_group": "P-4m2", "property": "Bader charges", "method": {"name": "r²SCAN, with Bader's analysis of the density", "program": "our DFT code", "known_error": "In our tests on over 100 crystals, our DFT code's and VASP's mean charges of an element differed by 0.01 e in the median, and by about 0.3 e at most, in perchlorates, where our DFT code's match a calculation with all the electrons."}, "notes": ["Sites are numbered by element in the order of the structure's list, and are given only where an element's atoms differ by 0.05 e or more.", "A Bader charge is not an oxidation state: in a salt it's usually smaller, and in an alloy it also counts how the atoms share the space.", "Our own script averages the atoms' charges, and gives any maximum of the density on a bond between two like atoms of a non-metal or metalloid to those atoms.", "Electrons between the atoms, as in an electride, count as an atom's unless the density has a maximum there."], "structure": {"cell": {"a": 4.22, "c": 11.049}, "sites": [["Ca", "2g", 0, 0.5, 0.2373], ["Zn", "1a", 0, 0, 0], ["Zn", "1b", 0.5, 0.5, 0], ["Zn", "2g", 0, 0.5, 0.6491], ["In", "1c", 0.5, 0.5, 0.5], ["Ga", "1d", 0, 0, 0.5], ["Ga", "2g", 0, 0.5, 0.8697]], "relaxed_in": "r²SCAN", "starting_structure": "a calculated one from the Alexandria database"}, "values": {"mean_charges_e": {"Ca": 1.4, "Zn": -0.3, "In": -0.12, "Ga": -0.49}, "charges_of_unlike_sites_e": {"Zn1": -0.17, "Zn2": -0.17, "Zn3": -0.43, "Ga1": -0.32, "Ga2": -0.58}, "mean_basin_volumes_Å3": {"Ca": 14.7, "Zn": 19.2, "In": 24.0, "Ga": 22.1}}, "ground_state": {"method": "r²SCAN", "program": "our DFT code", "energy_above_hull_meV_per_atom": 31, "magnetic_order": "none"}, "run_times": {"this_property": ["Our DFT code, r²SCAN single point with Bader charges (10 atoms, 432 k-points): 52 s on 4 vCPUs (AMD EPYC)."]}}